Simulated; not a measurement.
{"formula": "Sr3PtGa3", "space_group": "C2/m", "property": "magnetic moments under pressure", "method": {"name": "r²SCAN, from cells of slightly less and more volume with the shape and atoms relaxed, at 0 K", "program": "dft", "known_error": "In our tests of r²SCAN on three strongly magnetic metals, the net moment's fall with pressure was within 12% of the measured one in two of them, but three times too small in YFe₂, and in 29 crystals whose d ln m/d ln V was 1 or more, another meta-GGA found no magnetic order in half, and typically differed by a factor of two in the rest."}, "notes": ["The values leave out spin–orbit coupling."], "caution": "The crystal's structure or ground state is in some doubt; see the notes after the results.", "values": {"log_moment_slope_with_log_volume": 0.66, "hydrostatic_bulk_modulus_GPa": 40.6}, "structure": {"cell": {"a": 11.827, "b": 4.442, "c": 15.473, "beta": 109.4}, "sites": [["Sr", "4i", 0.0157, 0, 0.387], ["Sr", "4i", 0.1092, 0, 0.922], ["Sr", "4i", 0.2436, 0, 0.2347], ["Pt", "4i", 0.271, 0, 0.6131], ["Ga", "4i", 0.3144, 0, 0.4586], ["Ga", "4i", 0.4017, 0, 0.9227], ["Ga", "4i", 0.4558, 0, 0.7632]], "relaxed_in": "r²SCAN", "starting_structure": "a calculated one from the Alexandria database"}, "ground_state": {"method": "r²SCAN", "program": "dft", "energy_above_hull_meV_per_atom": 39, "magnetic_order": "antiferromagnetic"}, "notes_on_the_results": {"notes": ["With 2% less and more volume (steps of 0.02 in ln V), and the shape and atoms relaxed, in the same magnetic order, the pressure changes by +0.85 and −0.77 GPa, which is a bulk modulus of 40.6 GPa. Each 1% of volume changes a by 0.44%, b by 0.41% and c by 0.21%, and the angles too.", "The integral of the spin density's size, which is 0.14 μB per atom, changes by −1.48% when squeezed and by +1.16% when stretched, so d ln m/d ln V is 0.66.", "The remaining notes are on the crystal's structure and ground state.", "Only some starts reach its moments, and DFT often gives such a metal moments that the real one lacks, so this one's may not be real."]}, "run_times": {"this_property": ["r²SCAN relaxation in a fixed cell, 11 runs (28 atoms, 140 k-points, spin-polarised): from 3.0 min to 20 min (both of those: 4 steps) on 16 vCPUs, summing to 81 min."]}}